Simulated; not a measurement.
{"formula": "Yb2CuGe6", "space_group": "C2/m", "property": "relaxed structure and formation energy", "method": {"name": "r²SCAN", "program": "dft", "known_error": "On alloys and other crystals with few anions or none in our tests, it missed measured formation enthalpies by 0.05 eV per atom and volumes by 1.5% on average. Its competing phases and elements may have used any of our builds. Put on one zero, their energies agreed within 0.13 meV per atom in nine of ten, but about one magnetic run in fifty ended in another state."}, "notes": ["A learned potential took the relaxation's first steps, and DFT finished it. No distortion of lower symmetry was looked for, except any that an order of spins or orbitals brings, so the crystal may be unstable against one.", "The hull is built from a list of measured and predicted phases of these elements, in the same method. Most of those were relaxed by a learned potential and then loosely by DFT, which in a few left the potential's cell as it was.", "In our tests the cohesive energies of 22 transition metals missed by 0.4 eV per atom on average, and a compound carries its elements' errors in proportion.", "The states at the Fermi level are averaged over about 0.1 eV.", "A label such as Ge1 counts that element's sites, in the structure's order.", "The formation energy is relative to fcc Yb, fcc Cu and diamond Ge.", "r²SCAN binds trivalent Yb too weakly, by about 0.6 eV for each Yb atom beyond its usual error, and divalent YbCl₂ by 0.4, in our tests against measurement. It also puts Yb's filled 4f levels too high, which narrows the gap of a compound of divalent Yb or closes it."], "structure": {"cell": {"a": 8.003, "b": 8.171, "c": 10.824, "beta": 100.64}, "sites": [["Yb", "8j", 0.0842, 0.2503, 0.3363], ["Cu", "4i", 0.1965, 0, 0.7875], ["Ge", "4i", 0.0568, 0, 0.1156], ["Ge", "4i", 0.1445, 0, 0.5627], ["Ge", "4i", 0.3592, 0, 0.4223], ["Ge", "4i", 0.4983, 0, 0.8846], ["Ge", "8j", 0.2209, 0.2766, 0.8848]], "relaxed_in": "r²SCAN", "before_relaxation": {"source": "a calculated one from the Materials Project", "space_group": "C2/m", "cell": {"a": 8.072, "b": 8.29, "c": 10.967, "beta": 100.39}, "sites": [["Yb", "8j", 0.0842, 0.2502, 0.3366], ["Cu", "4i", 0.1976, 0, 0.7867], ["Ge", "4i", 0.0568, 0, 0.1159], ["Ge", "4i", 0.1447, 0, 0.5612], ["Ge", "4i", 0.3593, 0, 0.4199], ["Ge", "4i", 0.4991, 0, 0.8842], ["Ge", "8j", 0.2213, 0.276, 0.8848]]}}, "values": {"formation_energy_eV_per_atom": -0.421, "energy_above_hull_meV_per_atom": 5, "cohesive_energy_eV_per_atom": 3.89, "band_gap_eV": 0.0, "states_at_fermi_level_per_eV_per_atom": 0.55, "unenhanced_sommerfeld_coefficient_mJ_per_K2_per_mol_of_atoms": 1.29, "density_g_per_cm3": 8.07, "volume_Å3_per_atom": 19.32, "magnetic_order": "none", "formation_energy_with_spin_orbit_eV_per_atom": -0.43, "band_gap_with_spin_orbit_eV": 0.0, "states_at_fermi_level_with_spin_orbit_per_eV_per_atom": null, "dimensions_of_bonding": 3, "is_polar": false, "nearest_neighbours_Å": {"Cu–Ge": 2.39, "Ge–Ge": 2.46, "Yb–Ge": 2.98}, "neighbours": {"Yb": "10 Ge at 2.98 to 3.28 Å and 2 Cu at 3.15 Å", "Cu": "5 Ge (1 at 2.39, 2 at 2.45 and 2 at 2.49 Å) and 4 Yb at 3.15 Å", "Ge1, Ge4 and Ge5": "1 Cu at 2.45 to 2.49 Å, 3 Ge at 2.49 to 2.55 Å and 2 Yb at 3.09 to 3.12 Å", "Ge2": "1 Cu at 2.39 Å, 2 Ge at 2.46 and 2.50 Å and 6 Yb (2 at 3.03, 2 at 3.08 and 2 at 3.16 Å)", "Ge3": "2 Ge at 2.50 and 2.55 Å (103° apart) and 6 Yb (2 at 2.98, 2 at 3.02 and 2 at 3.28 Å)"}, "lowest_mixture_of_other_formulas": [{"formula": "Yb3Ge5", "space_group": "P-62m", "share_of_atoms": 0.444, "formation_energy_eV_per_atom": -0.66, "structure_is_from": "the Materials Project"}, {"formula": "YbCu2Ge2", "space_group": "I4/mmm", "share_of_atoms": 0.278, "formation_energy_eV_per_atom": -0.478, "structure_is_from": "the Materials Project"}, {"formula": "Ge", "share_of_atoms": 0.278}], "energy_above_that_mixture_meV_per_atom": 5}, "notes_on_the_results": {"notes": ["The values with spin–orbit coupling rest on a further run, with no atom moved. All the others leave it out. The states vary steeply with energy near the Fermi level, so their average can be far from the density at that level itself.", "Learned potentials relaxed some other structures of this formula and put them higher, and DFT didn't calculate them. The nearest is in space group Amm2, and is estimated to lie about 65 meV per atom higher.", "The relaxed crystal is itself among the listed phases, one from the Materials Project, and the Materials Project or the COD lists a sample in its space group.", "No lower state came from starting with parallel or opposed spins."]}, "run_times": {"relaxation_and_ground_state": ["r²SCAN single point (18 atoms, 24 k-points, spin-polarised): 30 s on 4 vCPUs (AMD EPYC).", "r²SCAN single point, 11 runs: from 9 s (18 atoms, 120 k-points, light settings) to 53 s (36 atoms, 60 k-points, spin-polarised, light settings) on 16 vCPUs (AMD EPYC), summing to 4.3 min.", "r²SCAN relaxation (18 atoms, 120 k-points, 7 steps): 35 s on 16 vCPUs (AMD EPYC).", "r²SCAN single point with band energies (18 atoms, 120 k-points, bands at 183 k-points): 29 s on 16 vCPUs (AMD EPYC).", "r²SCAN single point with density of states (18 atoms, 50 k-points, 400-point k-mesh for the density of states): 18 s on 16 vCPUs (AMD EPYC).", "r²SCAN+SOC single point with density of states (18 atoms, 50 k-points, 400-point k-mesh for the density of states): 72 s on 16 vCPUs (AMD EPYC).", "Together these used 1.9 vCPU-hours."]}}